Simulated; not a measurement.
{"material": "amorphous Sb₃₄P₁₄Te₅₂", "nominal_atomic_percent": {"P": 14.0, "Sb": 34.0, "Te": 52.0}, "how_its_cells_were_made": "A learned potential (a NEP) cooled 6 melts of about 100 atoms (starting temperature 1200 K) at 0.7 to 6.3 K/ps, under 0.3 GPa, and another, PET-MAD, annealed them. VASP, in r²SCAN+rVV10 without spin, then relaxed each glass's atoms and volume at 0 K. The melts were cooled under a load, which was chosen to bring six trial glasses near their measured densities. So fast a quench leaves more disorder than a real glass has, and the composition may really crystallise or unmix.", "cell": "Number 5 of 6. One cell's values scatter about the glass's.", "atoms_in_the_cell": {"P": 14, "Sb": 34, "Te": 52}, "structure": {"method": "A learned potential's quench, last relaxed in r²SCAN+rVV10 by our DFT code.", "cubic_cell_side_angstrom": 14.903, "positions_angstrom": {"P": [[10.29, 3.54, 3.58], [10.59, 7.71, 6.36], [12.73, 2.34, 5.23], [11.78, 1.95, 3.21], [11.53, 4.26, 5.39], [8.82, 2.6, 5.05], [13.32, 9.54, 5.95], [9.64, 0.57, 5.45], [10.4, 0.26, 3.42], [12.75, 7.48, 6.46], [10.05, 3.25, 6.86], [11.93, 10.89, 7.0], [10.02, 9.77, 6.97], [11.32, 1.37, 6.72]], "Sb": [[6.42, 14.1, 6.65], [11.77, 12.49, 0.23], [3.83, 6.85, 4.22], [3.99, 9.3, 2.59], [6.45, 7.48, 14.11], [7.71, 11.44, 0.85], [9.69, 6.35, 8.39], [11.89, 5.11, 14.15], [4.47, 11.69, 9.45], [0.75, 3.95, 2.01], [3.22, 2.28, 7.89], [11.03, 2.75, 10.21], [0.82, 4.38, 10.17], [9.75, 14.02, 11.91], [10.16, 9.23, 12.96], [0.55, 11.56, 7.76], [2.22, 14.39, 1.56], [1.88, 1.47, 12.67], [5.71, 13.49, 3.69], [0.92, 6.67, 13.53], [0.98, 11.06, 12.48], [14.22, 14.42, 4.15], [4.85, 2.64, 3.6], [5.03, 2.42, 10.2], [14.59, 8.2, 2.43], [7.45, 0.8, 9.28], [3.34, 7.96, 10.77], [5.75, 0.52, 14.6], [12.5, 6.79, 9.03], [12.95, 13.66, 9.95], [7.07, 9.86, 5.22], [7.49, 5.49, 5.76], [0.18, 5.52, 5.74], [8.52, 3.81, 0.99]], "Te": [[1.4, 8.09, 5.25], [11.78, 13.08, 3.64], [7.0, 13.46, 10.9], [0.46, 7.7, 10.78], [2.16, 6.5, 1.53], [3.68, 10.05, 12.71], [9.37, 7.14, 4.28], [4.98, 12.69, 0.71], [7.57, 10.21, 12.7], [4.88, 5.19, 0.15], [8.39, 12.06, 3.64], [9.34, 14.0, 0.1], [5.76, 2.63, 6.34], [4.17, 14.85, 12.02], [3.21, 0.17, 4.24], [13.22, 4.13, 8.35], [6.73, 7.13, 11.11], [9.03, 6.58, 0.18], [6.43, 5.25, 3.13], [10.87, 2.56, 14.7], [6.72, 4.74, 9.57], [4.42, 10.94, 4.89], [10.35, 13.73, 9.01], [12.17, 9.5, 3.72], [0.97, 12.13, 3.61], [7.07, 11.48, 7.68], [13.7, 8.22, 14.5], [14.23, 14.13, 7.39], [13.18, 10.42, 9.16], [9.14, 9.0, 9.28], [3.71, 13.72, 7.56], [0.22, 10.77, 1.25], [5.58, 7.44, 6.61], [10.71, 5.22, 11.56], [3.18, 9.41, 8.31], [2.58, 5.12, 8.01], [11.81, 11.53, 12.36], [7.05, 1.1, 2.53], [0.93, 1.54, 9.87], [1.63, 12.67, 10.18], [6.64, 3.47, 13.65], [12.59, 1.02, 11.83], [10.53, 9.97, 0.84], [14.57, 0.83, 1.62], [6.71, 8.81, 2.06], [14.47, 4.13, 13.45], [3.41, 1.93, 0.54], [0.64, 13.6, 13.68], [8.68, 1.81, 11.73], [3.28, 4.04, 11.89], [13.42, 5.29, 3.17], [1.78, 3.47, 4.62]]}}, "density": {"method": "The volume that VASP's r²SCAN+rVV10 gave after the learned potential's quench.", "known_error": "It was about 4% under the measured density in 32 chalcogenide glasses and films.", "g_per_cm3": 5.62}, "thermal_conductivity": {"method": "Calculated by the harmonic theory of Allen and Feldman, in r²SCAN+rVV10 without spin, by our plane-wave PAW DFT code. That relaxed the cell's atoms again at its volume, to 0.003 eV/Å, and found its force constants by perturbation theory, at 300 eV and Γ. They were interpolated to 4×4×4 wavevectors. The long-ranged forces of the Born charges are left out in this cell, where the filled and empty levels at that k-point, which may be a defect's, lie within 0.5 eV, and the levels there are smeared by 0.05 eV. A mode's diffusivity sums its couplings to the others by the heat flux, and we gave that sum's delta function a Gaussian's standard deviation of 0.3 meV, which is four spacings of the lower half of the modes. The modes have Bose–Einstein statistics, and the structure is frozen at every temperature. Anharmonicity, the long free paths of sound waves, any electrons' heat and a film's interfaces are left out.", "known_error": "It usually reads low, and it failed its check on changes. For about 35 chalcogenide glasses and films at room temperature, it gave a median of about 0.75 of the measured value, and 0.6 to 1.15 for eight in ten. Most bulk selenides read about 0.7, as did Ge₂Sb₂Te₅, the best-measured film, while one laboratory's films and two Te-rich glasses mostly read high. It followed the changes among bulk Ge–Ga–Se glasses, but among like tellurides it did worse than assuming none. Other temperatures are unchecked, and many such glasses soften or crystallise below 600 K.", "cautions": ["Some of these results are doubtful; see the notes after them."], "at_300_k_w_per_m_k": 0.171, "along_x_y_and_z_at_300_k_w_per_m_k": [0.166, 0.163, 0.186], "by_temperature_w_per_m_k": {"100 K": 0.16, "150 K": 0.167, "200 K": 0.17, "250 K": 0.171, "300 K": 0.171, "400 K": 0.172, "500 K": 0.173, "600 K": 0.173}, "notes_on_the_results": {"cautions": ["In this cell, some interpolated modes away from Γ are imaginary, and are left out."]}}, "notes_on_the_results": {"remarks": ["3 of the 6 melts showed Bragg peaks at first, and ended amorphous only when cooled again, faster."]}, "run_times": ["r²SCAN+rVV10 relaxation, perturbation theory and Allen–Feldman sums in our DFT code (100 atoms): 849 s on 16 vCPUs (AMD EPYC)."]}